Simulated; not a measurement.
{"material": "amorphous MgSiO₃ on 4H-SiC", "family": "amorphous insulators on GaN and silicon carbide", "design": {"channel": "4H-SiC", "host": "Si", "guest": "Mg", "share": 0.5, "nitrogen": 0}, "what": "one cell of amorphous MgSiO₃", "formula": "Mg24O72Si24", "method": "Quenched from the melt with the learned potential PET-MAD, which also gave the vibrations, and relaxed with its cell in r²SCAN (our DFT code). The gap with vibrations is from one snapshot, so its difference from the gap at rest is noisy. A gap is at Γ. It passes over one filled level for every 20 anions, and up to as many empty ones that are spread over fewer than ten atoms. The optical permittivity is from r²SCAN in VASP.", "check_against_measurements": {"summary": "Barriers for holes were compared with 18 photoemission values from three groups, mostly of simple oxides on GaN. A change of insulator within one group's values was 0.63 eV off, against 1.03 eV for predicting no change, but among the metal oxides alone it was hardly better than predicting no change. Barriers for electrons failed the same check (1.6 eV off, no better than no change), and oxynitrides, the interface's own dipole and the other properties are unchecked.", "properties": {"barrier for holes": {"bar": "missed, with an error in a change of 0.63 eV, where 0.5 was allowed and predicting no change gives 1.03", "least_change_taken_as_resolved": "0.65 eV"}}, "failed": {"barrier for electrons": "an error in a change of 1.63 eV, against a bar of 0.50 and 1.60 for predicting no change"}}, "caveats": ["The hybrid's gaps of these glasses can miss those of real films by about 2 eV either way. Silica's is 9.9 eV against a measured 8.9 (Afanas'ev and Stesmans, 2000), and MgO's barriers on GaN are 2.3 eV for holes and 0.1 for electrons, against a measured 1.2 and 2.8 (Supardan and colleagues, 2019)."], "caution": "Some of these results are doubtful; see the notes after them.", "quench_ps": 14.1, "partly_crystallised": false, "density_g_cm3": 2.587, "optical_permittivity_zz": 2.39, "gap_ev": {"r2scan": 4.572, "hse06": 5.672, "dielectric_dependent_pbe0": 8.116, "dielectric_dependent_pbe0_with_vibrations": 8.041}, "cations": {"Mg": {"anions_around": 4.667, "median_bond_angstrom": 2.024}, "Si": {"anions_around": 4.0, "median_bond_angstrom": 1.63}}, "largest_force_left_ev_angstrom": 0.07, "structure_from_learned_potential": {"lattice_angstrom": [[11.569, 0.0, 0.0], [0.0, 11.569, 0.0], [0.0, 0.0, 11.569]], "sites_fractional": [["O", 0.6384, 0.8983, 0.5899], ["O", 0.6516, 0.0039, 0.3934], ["O", 0.0589, 0.3245, 0.7805], ["O", 0.5036, 0.0811, 0.5634], ["O", 0.6663, 0.3683, 0.0543], ["Mg", 0.0955, 0.7043, 0.1802], ["Mg", 0.9303, 0.3971, 0.2389], ["O", 0.4927, 0.3198, 0.2133], ["O", 0.3249, 0.2224, 0.5745], ["Si", 0.787, 0.3234, 0.0036], ["O", 0.1125, 0.7796, 0.8165], ["O", 0.8954, 0.9755, 0.0353], ["Mg", 0.5093, 0.4747, 0.5371], ["O", 0.9841, 0.6823, 0.4386], ["Mg", 0.8787, 0.4496, 0.7417], ["O", 0.7579, 0.1889, 0.9569], ["Mg", 0.2591, 0.1714, 0.7204], ["O", 0.3155, 0.9109, 0.6558], ["O", 0.5873, 0.5117, 0.3903], ["Mg", 0.6922, 0.7411, 0.5123], ["Mg", 0.5141, 0.6709, 0.3007], ["Si", 0.3748, 0.9285, 0.7796], ["Mg", 0.0096, 0.3554, 0.9733], ["Si", 0.6281, 0.1429, 0.9234], ["Mg", 0.8279, 0.0113, 0.885], ["O", 0.4912, 0.2666, 0.4282], ["O", 0.9985, 0.8324, 0.1878], ["O", 0.1714, 0.3407, 0.1663], ["Mg", 0.4263, 0.6848, 0.8355], ["O", 0.8835, 0.2662, 0.6631], ["Si", 0.9902, 0.2049, 0.7329], ["O", 0.3345, 0.6794, 0.6901], ["O", 0.3127, 0.8475, 0.8831], ["Si", 0.1734, 0.4048, 0.8093], ["O", 0.7396, 0.3621, 0.4883], ["Mg", 0.0735, 0.6192, 0.8519], ["Si", 0.8322, 0.728, 0.7626], ["O", 0.0938, 0.1382, 0.6605], ["O", 0.0632, 0.5324, 0.2066], ["O", 0.5662, 0.1129, 0.0493], ["Mg", 0.0235, 0.0782, 0.9892], ["Mg", 0.0639, 0.025, 0.537], ["Si", 0.1729, 0.8431, 0.9261], ["Si", 0.1898, 0.47, 0.223], ["O", 0.4257, 0.4358, 0.9907], ["Si", 0.2659, 0.5764, 0.6235], ["O", 0.4056, 0.6619, 0.9947], ["O", 0.3356, 0.2138, 0.0412], ["O", 0.954, 0.5152, 0.6056], ["O", 0.179, 0.7607, 0.0376], ["Si", 0.9141, 0.937, 0.1696], ["O", 0.8538, 0.3865, 0.8962], ["Si", 0.7237, 0.4733, 0.4065], ["Mg", 0.6535, 0.8867, 0.762], ["Si", 0.5079, 0.0197, 0.1379], ["O", 0.3997, 0.9614, 0.074], ["O", 0.9512, 0.1194, 0.8358], ["O", 0.6413, 0.7776, 0.3542], ["O", 0.5477, 0.2446, 0.8754], ["O", 0.1509, 0.9775, 0.9493], ["Si", 0.4511, 0.2234, 0.2996], ["Mg", 0.1928, 0.8009, 0.668], ["O", 0.1121, 0.2184, 0.9939], ["Si", 0.4096, 0.5459, 0.0739], ["O", 0.5909, 0.9187, 0.1834], ["O", 0.6924, 0.6921, 0.7815], ["O", 0.5251, 0.3175, 0.6368], ["O", 0.2874, 0.3283, 0.7977], ["O", 0.3815, 0.7691, 0.2319], ["O", 0.7106, 0.472, 0.7005], ["Si", 0.4637, 0.2158, 0.5594], ["O", 0.0994, 0.861, 0.5357], ["O", 0.5124, 0.5658, 0.168], ["O", 0.7842, 0.5913, 0.4617], ["Si", 0.1065, 0.7433, 0.4608], ["Mg", 0.3525, 0.7977, 0.0719], ["O", 0.1756, 0.6583, 0.551], ["O", 0.9238, 0.0741, 0.4567], ["Mg", 0.4931, 0.2908, 0.0448], ["O", 0.5755, 0.6397, 0.5984], ["O", 0.2849, 0.541, 0.1464], ["O", 0.1244, 0.4727, 0.9225], ["O", 0.9499, 0.2632, 0.347], ["O", 0.1802, 0.519, 0.7221], ["Mg", 0.2786, 0.3431, 0.459], ["Mg", 0.6189, 0.4399, 0.1988], ["O", 0.9122, 0.6299, 0.8169], ["Si", 0.2352, 0.086, 0.3019], ["Mg", 0.4565, 0.381, 0.8264], ["Mg", 0.4489, 0.7934, 0.6014], ["Mg", 0.698, 0.3013, 0.6466], ["O", 0.289, 0.9608, 0.3315], ["O", 0.658, 0.0285, 0.8508], ["O", 0.7999, 0.9125, 0.2473], ["Si", 0.9831, 0.1284, 0.3422], ["Mg", 0.8443, 0.2236, 0.4943], ["O", 0.2244, 0.4519, 0.3538], ["O", 0.1221, 0.102, 0.3845], ["Si", 0.672, 0.902, 0.2974], ["O", 0.392, 0.7775, 0.4478], ["O", 0.5115, 0.542, 0.7885], ["O", 0.8956, 0.3206, 0.0947], ["O", 0.1963, 0.1063, 0.1692], ["O", 0.8244, 0.8615, 0.7982], ["Mg", 0.3041, 0.0587, 0.9776], ["Si", 0.6261, 0.5804, 0.7202], ["O", 0.8454, 0.7235, 0.6171], ["O", 0.4792, 0.0956, 0.2527], ["O", 0.7141, 0.135, 0.5745], ["Si", 0.6346, 0.0296, 0.5312], ["O", 0.9652, 0.0625, 0.2216], ["O", 0.3589, 0.0617, 0.8163], ["Si", 0.9026, 0.6172, 0.535], ["Si", 0.2088, 0.2302, 0.0931], ["Si", 0.3162, 0.8208, 0.3413], ["O", 0.1825, 0.7581, 0.3422], ["O", 0.3111, 0.2038, 0.332], ["O", 0.4909, 0.8462, 0.7721], ["O", 0.3409, 0.4812, 0.5583], ["O", 0.7736, 0.453, 0.2784]]}, "structure_after_r2scan": {"lattice_angstrom": [[11.806, -0.082, 0.1], [-0.082, 11.006, 0.113], [0.1, 0.113, 11.905]], "sites_fractional": [["O", 0.6362, 0.8878, 0.5808], ["O", 0.6603, 0.0081, 0.3875], ["O", 0.0533, 0.3222, 0.7816], ["O", 0.5018, 0.0713, 0.5452], ["O", 0.6709, 0.3723, 0.0575], ["Mg", 0.0993, 0.7149, 0.1821], ["Mg", 0.9309, 0.4077, 0.2379], ["O", 0.4934, 0.3246, 0.2121], ["O", 0.3191, 0.2116, 0.5683], ["Si", 0.7897, 0.3262, 0.0087], ["O", 0.1258, 0.776, 0.8195], ["O", 0.9063, 0.9742, 0.0398], ["Mg", 0.5086, 0.4653, 0.5266], ["O", 0.9879, 0.6782, 0.443], ["Mg", 0.8697, 0.4411, 0.7436], ["O", 0.7588, 0.1838, 0.9673], ["Mg", 0.2564, 0.1434, 0.711], ["O", 0.2887, 0.9527, 0.6775], ["O", 0.5901, 0.5153, 0.3853], ["Mg", 0.6948, 0.7352, 0.5074], ["Mg", 0.5204, 0.6661, 0.2947], ["Si", 0.378, 0.9393, 0.7775], ["Mg", 0.008, 0.3588, 0.9758], ["Si", 0.6301, 0.1426, 0.9311], ["Mg", 0.8254, 0.0076, 0.8972], ["O", 0.4785, 0.2743, 0.4249], ["O", 0.0074, 0.8467, 0.2032], ["O", 0.1731, 0.3401, 0.1696], ["Mg", 0.4197, 0.6881, 0.8368], ["O", 0.8794, 0.2595, 0.6684], ["Si", 0.9869, 0.1994, 0.7332], ["O", 0.3356, 0.6844, 0.6862], ["O", 0.3243, 0.8456, 0.8788], ["Si", 0.1719, 0.3952, 0.8087], ["O", 0.7298, 0.3584, 0.4886], ["Mg", 0.066, 0.6137, 0.8324], ["Si", 0.8268, 0.7291, 0.7534], ["O", 0.0864, 0.1344, 0.6585], ["O", 0.0704, 0.5383, 0.2064], ["O", 0.5634, 0.116, 0.0542], ["Mg", 0.0343, 0.0699, 0.9751], ["Mg", 0.0591, 0.0284, 0.5331], ["Si", 0.1884, 0.8419, 0.9233], ["Si", 0.1944, 0.4738, 0.223], ["O", 0.4262, 0.4361, 0.9898], ["Si", 0.2696, 0.575, 0.6224], ["O", 0.4136, 0.6711, 0.9968], ["O", 0.3338, 0.2163, 0.0466], ["O", 0.9476, 0.507, 0.6076], ["O", 0.1875, 0.7706, 0.0428], ["Si", 0.9168, 0.9451, 0.1743], ["O", 0.8566, 0.3879, 0.9007], ["Si", 0.7222, 0.4726, 0.4033], ["Mg", 0.6525, 0.8936, 0.7535], ["Si", 0.5062, 0.0185, 0.1447], ["O", 0.4004, 0.9596, 0.0827], ["O", 0.9512, 0.111, 0.8375], ["O", 0.6411, 0.7735, 0.3552], ["O", 0.5574, 0.251, 0.8803], ["O", 0.1693, 0.9854, 0.9352], ["Si", 0.4449, 0.2271, 0.2989], ["Mg", 0.1978, 0.8093, 0.665], ["O", 0.1113, 0.2216, 0.9984], ["Si", 0.4151, 0.5477, 0.0731], ["O", 0.5923, 0.9165, 0.1862], ["O", 0.6884, 0.6918, 0.7705], ["O", 0.5184, 0.3073, 0.6294], ["O", 0.2812, 0.3123, 0.7983], ["O", 0.3858, 0.7666, 0.2501], ["O", 0.7043, 0.4607, 0.7061], ["Si", 0.4545, 0.2088, 0.5512], ["O", 0.1031, 0.8619, 0.5354], ["O", 0.5175, 0.5678, 0.1617], ["O", 0.7878, 0.5902, 0.4602], ["Si", 0.1097, 0.7389, 0.4642], ["Mg", 0.3506, 0.7914, 0.0918], ["O", 0.1757, 0.6531, 0.5541], ["O", 0.9211, 0.0747, 0.4576], ["Mg", 0.4982, 0.2934, 0.0487], ["O", 0.5763, 0.628, 0.5949], ["O", 0.2925, 0.5452, 0.146], ["O", 0.1265, 0.473, 0.9156], ["O", 0.9477, 0.2788, 0.3553], ["O", 0.1844, 0.5114, 0.7181], ["Mg", 0.2746, 0.344, 0.4572], ["Mg", 0.6254, 0.4417, 0.1979], ["O", 0.907, 0.6293, 0.8068], ["Si", 0.2262, 0.0891, 0.3001], ["Mg", 0.4457, 0.3721, 0.8316], ["Mg", 0.4671, 0.7804, 0.5968], ["Mg", 0.6855, 0.2918, 0.6461], ["O", 0.284, 0.9642, 0.3353], ["O", 0.6571, 0.0217, 0.8632], ["O", 0.7987, 0.9065, 0.2389], ["Si", 0.9778, 0.1378, 0.3457], ["Mg", 0.8438, 0.2261, 0.5026], ["O", 0.2276, 0.4584, 0.3507], ["O", 0.1148, 0.1098, 0.3804], ["Si", 0.6749, 0.9017, 0.294], ["O", 0.3787, 0.7909, 0.4663], ["O", 0.5052, 0.5411, 0.7881], ["O", 0.8945, 0.3301, 0.0974], ["O", 0.19, 0.1005, 0.1707], ["O", 0.8207, 0.8674, 0.7909], ["Mg", 0.3221, 0.0615, 0.9742], ["Si", 0.62, 0.5727, 0.7188], ["O", 0.8429, 0.725, 0.6122], ["O", 0.478, 0.0934, 0.2579], ["O", 0.7105, 0.1268, 0.5768], ["Si", 0.6332, 0.0246, 0.5214], ["O", 0.952, 0.0785, 0.2273], ["O", 0.386, 0.0744, 0.8231], ["Si", 0.9013, 0.614, 0.5356], ["Si", 0.2066, 0.2285, 0.0932], ["Si", 0.3155, 0.8206, 0.3531], ["O", 0.1852, 0.7531, 0.3482], ["O", 0.307, 0.2087, 0.3261], ["O", 0.4875, 0.8545, 0.7504], ["O", 0.3436, 0.4811, 0.5535], ["O", 0.7732, 0.4547, 0.2791]]}, "notes_on_the_results": {"known_limit": "Against 12 measured cases on GaN and SiC, ten of this method's conduction edges were within about 0.8 eV, as often high as low. MgO's was about 3 eV too low, and that of an oxide of Al and Ti 1.5 eV too high. So a change in the barrier for electrons between insulators was no better than predicting none. "}, "run_times": ["r²SCAN and HSE06 on the channel's crystal in our DFT code (8 atoms): 8 s on 16 vCPUs (Intel Xeon).", "melt, quench and vibrations of the glass with PET-MAD, 6 runs (120 atoms): 3,242 to 4,259 s each on 4 vCPUs (AMD EPYC).", "r²SCAN relaxation of the glass in our DFT code, 6 runs (120 atoms): 161 to 710 s each on 16 vCPUs (Intel Xeon).", "levels of the glass in our DFT code, once with HSE06 and twice with dielectric-dependent PBE0, 6 runs (120 atoms): 285 to 844 s each on 16 vCPUs (AMD EPYC, Intel Xeon).", "melt and quench of the insulator on the channel with PET-MAD, 10 runs (295 atoms): 718 to 3,267 s each on 16 vCPUs (AMD EPYC, Intel Xeon).", "r²SCAN relaxation of the stack in our DFT code, 10 runs (391 atoms): 131 to 776 s each on 16 vCPUs (AMD EPYC, Intel Xeon)."]}